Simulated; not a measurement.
{"formula": "BaVAs2O8", "space_group": "P2_1/c", "property": "Bader charges", "method": {"name": "r²SCAN+U (U = 1 eV on V), with Bader's analysis of the density", "program": "our DFT code", "known_error": "In our tests on over 100 crystals, our DFT code's and VASP's mean charges of an element differed by 0.01 e in the median, and by about 0.3 e at most, in perchlorates, where our DFT code's match a calculation with all the electrons."}, "notes": ["Sites are numbered by element in the order of the structure's list, and are given only where an element's atoms differ by 0.05 e or more.", "A Bader charge is not an oxidation state: in a salt it's usually smaller, and in an alloy it also counts how the atoms share the space.", "Our own script averages the atoms' charges, and gives any maximum of the density on a bond between two like atoms of a non-metal or metalloid to those atoms.", "The remaining notes are on the crystal's structure and ground state.", "A real form can lie above another if it is made at high pressure or temperature. DFT can also misrank two forms, as r²SCAN puts rutile above anatase, and hcp Co above bcc.", "r²SCAN+U can choose the wrong magnetic order, or give one to a crystal that really has none.", "A U can give moments to a compound with one d electron that really has none, as it does the metal SrVO₃, and VO₂, whose ions really pair."], "caution": "The crystal's structure or ground state is in some doubt; see the notes after the results.", "structure": {"cell": {"a": 7.58, "b": 14.676, "c": 6.781, "beta": 115.24}, "sites": [["Ba", "4e", 0.1794, 0.1222, 0.2132], ["V", "4e", 0.4807, 0.6498, 0.7006], ["As", "4e", 0.1678, 0.6814, 0.8984], ["As", "4e", 0.279, 0.5368, 0.2777], ["O", "4e", 0.0436, 0.1962, 0.8105], ["O", "4e", 0.1138, 0.6093, 0.076], ["O", "4e", 0.1511, 0.5124, 0.4169], ["O", "4e", 0.242, 0.7176, 0.5232], ["O", "4e", 0.3562, 0.6213, 0.8892], ["O", "4e", 0.3445, 0.0442, 0.6467], ["O", "4e", 0.3666, 0.2295, 0.6816], ["O", "4e", 0.4808, 0.5987, 0.43]], "relaxed_in": "r²SCAN+U (U = 1 eV on V)", "starting_structure": "a measured one from the Crystallography Open Database"}, "values": {"mean_charges_e": {"Ba": 1.73, "V": 2.14, "As": 2.82, "O": -1.19}, "charges_of_unlike_sites_e": {"O1": -1.2, "O2": -1.23, "O3": -1.24, "O4": -1.25, "O5": -1.2, "O6": -1.22, "O7": -0.91, "O8": -1.24}, "mean_basin_volumes_Å3": {"Ba": 25.1, "V": 7.9, "As": 7.6, "O": 15.3}}, "ground_state": {"method": "r²SCAN+U", "program": "our DFT code", "energy_above_hull_meV_per_atom": 9, "magnetic_order": "antiferromagnetic", "kind_of_order_is_decided_in_this_method": false}, "notes_on_the_results": {"notes": ["The remaining notes are on the crystal's structure and ground state.", "The crystal lies 9 meV per atom above another structure of this formula, one from Alexandria in space group C2/m.", "The magnetic order is undecided, since the lowest states are too close to rank with confidence.", "The gap depends on the order: in r²SCAN+U and on the same k-points, another state, with a net moment of 0.5 μB per formula unit, has a gap that is 0.13 eV narrower."]}, "run_times": {"this_property": ["Our DFT code, r²SCAN+U single point with Bader charges (48 atoms, 60 k-points, spin-polarised): 2.9 min on 16 vCPUs (AMD EPYC)."]}}